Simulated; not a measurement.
{"material": "amorphous Ta₆₂Si₂₃B₈Ni₇", "nominal_atomic_percent": {"B": 8.0, "Ni": 7.0, "Si": 23.0, "Ta": 62.0}, "how_its_cells_were_made": "The learned potential PET-MAD-S 1.6 cooled 6 melts of about 100 atoms (starting temperature 4500 K) at 120 K/ps, with its pressure corrected to DFT's, to 45% of their starting temperature, and then to 300 K in a few ps. VASP, in r²SCAN at one k-point, without spin, then relaxed each glass's atoms and volume at 0 K. So fast a quench leaves more disorder than a real glass has, and the composition may really crystallise or unmix.", "cells": 6, "density": {"method": "The volume that VASP's r²SCAN gave after the learned potential's quench.", "known_error": "Against 31 measured amorphous metals it was 3% high on average, and its root-mean-square error in a change was 9%.", "g_per_cm3": 13.1}, "resistivity": {"method": "Calculated by the Kubo–Greenwood formula, in r²SCAN without spin, by our plane-wave PAW DFT code, at 500 eV on a shifted 3×3×3 mesh. The formula's delta function is broadened to a half-width of 0.1 eV at 1/e of its height. The cells' conductivities are averaged over the axes and then over the cells. The structure is VASP's relaxed one, with no thermal motion, so the temperature enters only by the Fermi function. Spin–orbit coupling, localisation beyond the cell, and a real sample's impurities, voids and surfaces are left out.", "known_error": "It narrowly missed our bar on 93 measured amorphous metals with under 40% of Mn, Fe and Co. It was about 10% low on average, and the root-mean-square error of the logarithm was 26% (32% among films), against 53% for one constant. By a split made afterwards, the 71 that are based on transition metals give 21% against 28%, with 83% of clearly different pairs in the right order, where our bar is 85%. All ten that measure over 300 µΩ cm came out at 0.4 to 0.7 of that. Only one of the 93 held nitrogen, and none was a boride or phosphide of an early transition metal.", "numerical_tests": "In tests on other cells, a 4×4×4 mesh moved seven resistivities by −2 to +7%. In PBEsol, 200 atoms moved three glasses' by about 1%, and raised a better conductor's by 19%. Our own sum on VASP's matrix elements agreed within 3% in three cells, in r²SCAN and PBEsol.", "cautions": ["Some of these results are doubtful; see the notes after them."], "at_300_k_microohm_cm": 203.0, "its_standard_error_over_the_cells": 5.0, "by_cell_microohm_cm": {"1": 207.0, "2": 212.0, "3": 185.0, "4": 190.0, "5": 207.0, "6": 220.0}, "at_other_broadenings_microohm_cm": {"0.05 eV": 217.0, "0.2 eV": 191.0, "0.4 eV": 180.0}, "notes_on_the_results": {"cautions": ["In cells 1, 2, 5 and 6, the program found no broadening at which the conductivity is level at 300 K.", "The ten checked alloys that were calculated at over 200 µΩ cm came out at 0.5 to 1.4 of their measured values, and mostly too low."]}}, "thermal_conductivity": {"method": "The electrons' part is from the same Kubo–Greenwood sums, in r²SCAN without spin, by our plane-wave PAW DFT code. The vibrations' part is by the harmonic theory of Allen and Feldman, in r²SCAN without spin, by our plane-wave PAW DFT code. That relaxed the atoms of cells 1 and 2 again, and found the force constants by perturbation theory, at 500 eV and Γ with the levels smeared by 0.2 eV. They were interpolated to 4×4×4 wavevectors, and the theory's delta function was given a standard deviation of 0.51 meV. The structure is frozen at every temperature. Anharmonicity and the long free paths of sound waves are left out.", "known_error": "It failed our check on 17 totals from laboratories, with a root-mean-square error of the logarithm of 44%, against 42% for a guess from one resistivity for all. Without one paper's three Fe–Sn films, whose values are indirect, those are 27 and 39%. By a split made afterwards, the seven non-magnetic ones, all bulk glasses of Zr or Pd, give 9 and 15%, but are too few to judge by. The electrons' part has the resistivity's error. In five non-magnetic glasses the vibrations' part was 0.4 to 0.8 of what the measured total leaves after the Wiedemann–Franz law. Only room temperature was compared.", "total_at_300_k_w_per_m_k": 4.17, "electrons_part_at_300_k_w_per_m_k": 3.73, "their_lorenz_number_v2_per_k2": 2.52e-08, "vibrations_part_at_300_k_w_per_m_k": 0.45, "total_by_temperature_w_per_m_k": {"100 K": 1.57, "150 K": 2.23, "200 K": 2.88, "250 K": 3.52, "300 K": 4.17, "400 K": 5.48, "500 K": 6.79, "600 K": 8.12}}, "thermopower": {"method": "The same Kubo–Greenwood sums, in r²SCAN without spin, by our plane-wave PAW DFT code.", "known_error": "It isn't converged in the mesh or the broadening, and halving or doubling that flipped its sign in about a third of 270 alloys. In three papers' nine glasses, eight of them based on Ca or Ga, its sign was right, and its root-mean-square error was 4 µV/K, against 6 for guessing zero. It didn't follow their changes with composition.", "at_300_k_microvolt_per_k": -0.3, "its_standard_error_over_the_cells": 1.0, "at_other_broadenings_microvolt_per_k": {"0.05 eV": 0.3, "0.2 eV": 0.3}}, "density_of_states": {"method": "Our sums over the same levels, in r²SCAN without spin, by our plane-wave PAW DFT code, each broadened by exp(−x²/s²) with s = 0.15 eV, and counting both spins.", "known_error": "It wasn't checked against measurements. A measured Sommerfeld coefficient is larger than the bare one, by the electrons' coupling to vibrations and spins.", "at_the_fermi_level_per_ev_and_atom": 0.52, "bare_sommerfeld_coefficient_mj_per_k2_and_mole_of_atoms": 1.2, "by_depth_below_the_fermi_level_per_ev_and_atom": {"0.5 eV": 0.67, "1 eV": 0.8, "1.5 eV": 0.92, "2 eV": 0.98, "2.5 eV": 0.97, "3 eV": 0.9, "3.5 eV": 0.76, "4 eV": 0.61, "4.5 eV": 0.48, "5 eV": 0.4, "5.5 eV": 0.35, "6 eV": 0.32, "6.5 eV": 0.24, "7 eV": 0.04, "7.5 eV": 0.07, "8 eV": 0.15}}, "thermodynamics": {"method": "Our harmonic sums over the modes of cells 1 and 2, in r²SCAN without spin, by our plane-wave PAW DFT code, at constant volume and with no part for electrons or spins.", "known_error": "They weren't checked against measurements. They leave out anharmonicity, expansion, the glass transition and the configurational entropy.", "heat_capacity_j_per_g_k": {"100 K": 0.114, "150 K": 0.145, "200 K": 0.163, "250 K": 0.174, "300 K": 0.181, "400 K": 0.189, "500 K": 0.193, "600 K": 0.196}, "vibrational_entropy_at_300_k_j_per_k_and_mole_of_atoms": 31.4, "zero_point_energy_mev_per_atom": 39.3}, "run_times": ["r²SCAN ground state and Kubo–Greenwood sums in our DFT code, 6 runs (100 atoms): 225 to 278 s each on 16 vCPUs (AMD EPYC).", "r²SCAN relaxation, perturbation theory and Allen–Feldman sums in our DFT code, 2 runs (100 atoms): 670 to 673 s each on 16 vCPUs (AMD EPYC)."]}